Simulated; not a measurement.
{"formula": "BiCuMgS3", "space_group": "P2_1/m", "property": "phonon spectrum", "method": {"name": "harmonic phonons by finite displacements in r²SCAN", "program": "Our DFT code for the forces and phonopy 4.13 for the interpolation, with our own scripts for the force constants and sums", "known_error": "In our tests of r²SCAN, 11 of 136 crystals with a measured structure had an imaginary mode, and in 7 crystals whose lowest mode was at 20i to 73i cm⁻¹, VASP's lay within 9 cm⁻¹ of it."}, "notes": ["The force constants are from frozen waves at 8 distinct wavevectors, on a superlattice that is at least 7 Å across.", "The LO–TO splitting is from Born charges and ε∞ found by perturbation theory in our DFT code with r²SCAN.", "The optical frequencies at Γ are without the shift of the longitudinal modes.", "The zone's boundary is listed only where a wave doubles the cell.", "The dispersion's lines are in the reciprocal axes of the conventional cell, and run from Γ up to the wave that doubles the primitive cell. A point with * is interpolated, which is least sure for the lowest branches, and can make a real mode imaginary. At ζ = 0 the longitudinal modes have their shift for that direction. On a superlattice under 10 Å across, a low mode with * can be off by half or more, as one was in our test of HfVGe.", "A negative frequency is an imaginary one.", "Wavevectors q are in the reciprocal axes of the conventional cell.", "The vibrations are calculated without spin–orbit coupling, which can shift them with such heavy atoms.", "The remaining notes are on the crystal's structure and ground state.", "The ground state's two gaps alone don't show whether spin–orbit coupling has inverted the bands.", "r²SCAN puts Cu's and Ag's filled d levels too high, so such a compound's gap is typically 0.6 to 1.1 eV too narrow, and can close.", "With spin–orbit coupling a gap in r²SCAN is usually too narrow, unless the bands are inverted, so it needn't be nearer the real one than the gap without."], "caution": "Some of these results are doubtful; see the notes after them.", "structure": {"cell": {"a": 7.793, "b": 3.857, "c": 8.235, "beta": 103.99}, "sites": [["Bi", "2e", 0.1905, 0.25, 0.2154], ["Cu", "2e", 0.0888, 0.25, 0.566], ["Mg", "2e", 0.6665, 0.25, 0.1682], ["S", "2e", 0.0993, 0.25, 0.8631], ["S", "2e", 0.5734, 0.25, 0.8517], ["S", "2e", 0.766, 0.25, 0.4816]], "relaxed_in": "r²SCAN", "starting_structure": "a calculated one from the Alexandria database"}, "values": {"has_imaginary_modes": true, "most_imaginary_frequency_cm-1": -26, "most_imaginary_at": "Γ", "highest_frequency_cm-1": 351, "optical_frequencies_at_gamma_cm-1": [-26, -23, 47, 49, 57, 66, 82, 83, 93, 128, 134, 139, 140, 151, 155, 174, 177, 184, 198, 199, 199, 214, 217, 219, 221, 231, 258, 270, 271, 271, 284, 318, 321], "highest_longitudinal_frequency_at_gamma_cm-1": 351, "frequencies_at_zone_boundary_cm-1": {"q = (1/2, 0, 1/2)": [-22, 10, 31, 49, 53, 57, 72, 83, 92, 93, 101, 117, 119, 130, 142, 148, 149, 153, 158, 170, 188, 203, 203, 211, 221, 221, 222, 229, 253, 264, 268, 272, 278, 284, 336, 339], "q = (0, 0, 1/2)": [-21, -20, 33, 41, 50, 53, 59, 70, 74, 86, 86, 117, 134, 136, 137, 142, 145, 154, 172, 185, 190, 199, 200, 204, 209, 210, 226, 228, 243, 260, 262, 271, 276, 282, 329, 347], "q = (1/2, 0, 0)": [-16, 9, 31, 46, 49, 50, 65, 73, 94, 95, 96, 111, 112, 119, 139, 142, 143, 158, 163, 181, 184, 187, 204, 217, 221, 225, 231, 231, 260, 271, 271, 273, 281, 288, 322, 330], "q = (1/2, 1/2, 0)": [21, 21, 42, 42, 58, 58, 73, 73, 102, 102, 127, 127, 136, 136, 151, 151, 159, 159, 173, 173, 201, 201, 217, 217, 230, 230, 251, 251, 257, 257, 267, 267, 286, 286, 314, 314], "q = (0, 1/2, 0)": [24, 24, 44, 44, 56, 56, 77, 77, 84, 84, 128, 128, 134, 134, 150, 150, 161, 161, 194, 194, 201, 201, 207, 207, 223, 223, 243, 243, 259, 259, 274, 274, 287, 287, 313, 313], "q = (1/2, 1/2, 1/2)": [39, 39, 42, 42, 57, 57, 69, 69, 101, 101, 130, 130, 140, 140, 148, 148, 159, 159, 172, 172, 199, 199, 221, 221, 226, 226, 234, 234, 254, 254, 268, 268, 290, 290, 319, 319], "q = (0, 1/2, 1/2)": [41, 41, 44, 44, 55, 55, 71, 71, 85, 85, 128, 128, 144, 144, 151, 151, 162, 162, 179, 179, 201, 201, 204, 204, 230, 230, 234, 234, 256, 256, 270, 270, 288, 288, 320, 320]}, "dispersion_cm-1": {"(ζ, 0, 0)": {"ζ = 0": [-26, -23, 0, 0, 0, 49, 50, 57, 66, 82, 91, 93, 134, 139, 140, 151, 155, 174, 177, 180, 198, 199, 199, 206, 217, 219, 221, 231, 251, 270, 270, 271, 284, 285, 321, 330], "ζ = 1/4*": [-20, -10, 22, 34, 38, 47, 59, 66, 70, 87, 93, 98, 130, 134, 140, 146, 146, 167, 170, 178, 191, 198, 200, 212, 218, 223, 226, 229, 256, 270, 271, 274, 278, 289, 321, 330], "ζ = 1/2": [-16, 9, 31, 46, 49, 50, 65, 73, 94, 95, 96, 111, 112, 119, 139, 142, 143, 158, 163, 181, 184, 187, 204, 217, 221, 225, 231, 231, 260, 271, 271, 273, 281, 288, 322, 330]}, "(0, ζ, 0)": {"ζ = 0": [-23, 0, 0, 0, 47, 49, 57, 59, 82, 83, 93, 107, 128, 134, 139, 140, 155, 174, 177, 184, 190, 198, 199, 214, 214, 217, 221, 231, 258, 270, 271, 271, 279, 284, 318, 321], "ζ = 1/24*": [-24, 9, 16, 18, 47, 49, 56, 60, 83, 83, 93, 108, 129, 135, 138, 141, 155, 174, 177, 185, 190, 198, 198, 213, 214, 218, 221, 231, 257, 270, 270, 272, 278, 285, 318, 320], "ζ = 1/4*": [14, 37, 43, 44, 52, 68, 74, 77, 83, 86, 98, 132, 139, 142, 151, 158, 165, 169, 172, 180, 184, 193, 200, 212, 220, 223, 227, 248, 249, 259, 269, 271, 282, 289, 315, 316], "ζ = 1/2": [24, 24, 44, 44, 56, 56, 77, 77, 84, 84, 128, 128, 134, 134, 150, 150, 161, 161, 194, 194, 201, 201, 207, 207, 223, 223, 243, 243, 259, 259, 274, 274, 287, 287, 313, 313]}, "(0, 0, ζ)": {"ζ = 0": [-26, -23, 0, 0, 0, 49, 50, 57, 66, 83, 93, 119, 134, 138, 139, 140, 151, 155, 174, 177, 198, 199, 199, 207, 217, 218, 219, 221, 231, 261, 270, 271, 282, 284, 321, 349], "ζ = 1/4*": [-23, -18, 22, 29, 45, 50, 51, 64, 66, 84, 91, 117, 134, 134, 138, 143, 152, 153, 175, 178, 196, 199, 200, 203, 212, 214, 220, 224, 241, 261, 269, 271, 275, 283, 326, 348], "ζ = 1/2": [-21, -20, 33, 41, 50, 53, 59, 70, 74, 86, 86, 117, 134, 136, 137, 142, 145, 154, 172, 185, 190, 199, 200, 204, 209, 210, 226, 228, 243, 260, 262, 271, 276, 282, 329, 347]}}, "density_of_states": {"bin_width_cm-1": 20, "percent_of_modes": [1, 5, 9, 7, 6, 2, 7, 8, 8, 8, 7, 7, 7, 8, 4, 3, 3, 0], "percent_imaginary": 0.6}, "mean_frequency_cm-1": null, "zero_point_energy_meV_per_atom": null, "vibrational_entropy_J_per_K_mol_atoms": null, "isochoric_heat_capacity_J_per_K_mol_atoms": null}, "ground_state": {"method": "r²SCAN", "program": "our DFT code", "energy_above_hull_meV_per_atom": 78, "magnetic_order": "none"}, "notes_on_the_results": {"notes": ["There are imaginary modes at 4 of the 8 wavevectors that were calculated. The lowest calculated mode is 26i cm⁻¹ at Γ. It has 47% of its kinetic energy on S and 43% on Bi, and moves the atoms mostly along b. S moves furthest. So the crystal would distort at 0 K, unless zero-point motion prevents it. Heat can make such a structure stable, which harmonic phonons can't show.", "The sums over the modes don't count as values, since they need every mode to be real. With every imaginary mode, which is 0.6% of all, taken as a real one of the same size, the sums over the zone give a mean frequency of 168 cm⁻¹, a zero-point energy of 31.2 meV per atom, and at 298 K an entropy of 35.8 and a heat capacity of 23.3 J/(K·mol of atoms). The lowest gap in the spectrum runs from 302 to 313 cm⁻¹."]}, "run_times": {"this_property": ["Our DFT code, r²SCAN single point, 97 runs: from 12 s (12 atoms, 288 k-points) to 96 s (24 atoms, 144 k-points) on 16 vCPUs, summing to 70 min.", "Our DFT code, r²SCAN DFPT permittivity and Born charges with their ground state (12 atoms, 168 k-points, further k-points of its own for the field's response): 77 s on 16 vCPUs (AMD EPYC).", "phonopy, phonon spectrum and thermal properties from given force constants (12 atoms): 6 s on 4 vCPUs (Intel Xeon).", "phonopy, phonon density of states from given force constants (12 atoms): 2 s on 4 vCPUs (Intel Xeon).", "phonopy, phonon dispersion from given force constants (12 atoms): 1 s on 4 vCPUs (Intel Xeon).", "Together these used 19 vCPU-hours."]}}